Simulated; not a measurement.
{"material": "Ce(001) on Nb₂C(01−11) (anti-CdI₂ structure)", "family": "metal films on conducting carbides and nitrides", "design": {"metal": "Ce(001)", "substrate": "Nb2C(01-11)"}, "interface": "Ce(001) on Nb₂C(01−11) (anti-CdI₂ structure)", "metal_structure": "fcc", "model": "A clean film on a clean face, at 0 K. It is strained to a common cell with at least six of its atoms to a layer, and never to a smaller one or a multiple of that, even where the two lattices match, so it usually meets the face at many different sites. The work of adhesion is the work to part them, or twice the metal's surface energy if that is less. The contact angle follows from it by the Young–Dupré equation.", "method": "r²SCAN+rVV10 with PAW at 450 eV, in the DFT code. The learned potential PET-MAD searched for the face's reconstruction and the film's placing, and DFT relaxed the lowest that it found, with the ceramic's lower half held and the film's outer layers rigid. There is no dipole correction. Each material's crystal and surface energy, and an insulator's band edges, were calculated once beforehand, and aren't among this design's timed runs.", "check_against_measurements": {"summary": "The work of adhesion was compared with published wetting, mostly read at second hand (Samsonov 1980, Xiao 1996, Nicholas 1998, Frage 2002, and others). Nearly all is of liquid drops, whose works were divided by 0.78, the median ratio of the liquids' measured tensions to the calculated surface energies. Only six pairs on these crystals were scored, too few for a verdict. Changes between Ag, Cu, Co and Ni on TiN were 0.89 J/m² off, against 1.68 for predicting none. The one change of substrate was 2.7 J/m² off, against a single doubtful angle for Co on ZrN, so the least change is supported only for a change of metal. On TiN and TiC, Ag, Cu, Co and Sn came out 0.5 to 1.2 J/m² too high. Pairs that reacted in the laboratory or were disputed were left out, though some are allowed here, such as Co on TiC. The angle was not scored, and the height is unchecked. Those six are all on the rock salt structure. Two that were found later, Cu on Mo₂C and Ag on Ti₂SnC, were missed by 0.1 and 0.2 J/m². The second was calculated to wet fully, so its value is just twice silver's surface energy. The other structures are unchecked, as are films of Sb, Bi and compounds.", "properties": {"work of adhesion": {"bar": "missed, with an error in a change of 1.30 J/m² where at most 0.45 was allowed, on 4 independent changes where 8 were needed", "least_change_taken_as_resolved": "1.5 J/m²"}}}, "caution": "Some of these results are doubtful; see the notes after them.", "work_of_adhesion_J_per_m2": 2.92, "work_to_part_J_per_m2": 3.09, "work_to_part_before_sides_relax_J_per_m2": 3.4, "work_to_part_by_PET_MAD_J_per_m2": 2.61, "given_back_as_sides_relax_J_per_m2": {"film": 0.25, "ceramic": 0.06}, "contact_angle_degrees": 0, "metal_surface_energy_J_per_m2": 1.46, "ceramic_surface_energy_mean_of_both_faces_J_per_m2": 2.74, "first_layer_above_highest_ceramic_atom_angstrom": 2.44, "first_layer_to_nearest_ceramic_atom": {"Ce–Nb": {"least_angstrom": 2.83, "mean_angstrom": 3.08, "film_atoms": 10, "film_atoms_near_the_least": 8, "near_means_within_angstrom": 0.35}, "Ce–C": {"least_angstrom": 2.54, "mean_angstrom": 3.03, "film_atoms": 10, "film_atoms_near_the_least": 6, "near_means_within_angstrom": 0.35}}, "in_the_top_angstrom_of_a_cell_of_the_bare_face": "1 C and 2 Nb", "area_angstrom2": 106.2, "film_principal_strains": [0.0363, -0.0399], "angle_as_laid_between_film_shortest_in_plane_bond_and_face_shortest_repeat_degrees": 42.2, "k_mesh": [3, 2, 1], "crystals": ["Nb₂C is indexed in P-3m1, with a = 3.127 Å, c = 4.972 Å, as DFT relaxed it. It started from the Materials Project's entry mp-2318, which PET-MAD relaxed first."], "structure_relaxed_by_PET_MAD": {"cell_angstrom": [[-9.381, 0.0, 0.0], [-3.127, -11.323, 0.0], [0.0, 0.0, 27.981]], "elements": ["Nb", "Nb", "Nb", "Nb", "Nb", "Nb", "C", "C", "C", "C", "C", "C", "Nb", "Nb", "Nb", "Nb", "Nb", "Nb", "Nb", "Nb", "Nb", "Nb", "Nb", "Nb", "C", "C", "C", "C", "C", "C", "Nb", "Nb", "Nb", "Nb", "Nb", "Nb", "Nb", "Nb", "Nb", "Nb", "Nb", "Nb", "C", "C", "C", "C", "C", "C", "Nb", "Nb", "Nb", "Nb", "Nb", "Nb", "Nb", "Nb", "Nb", "Nb", "Nb", "Nb", "C", "C", "C", "C", "C", "C", "Nb", "Nb", "Nb", "Nb", "Nb", "Nb", "Ce", "Ce", "Ce", "Ce", "Ce", "Ce", "Ce", "Ce", "Ce", "Ce", "Ce", "Ce", "Ce", "Ce", "Ce", "Ce", "Ce", "Ce", "Ce", "Ce", "Ce", "Ce", "Ce", "Ce", "Ce", "Ce", "Ce", "Ce", "Ce", "Ce", "Ce", "Ce", "Ce", "Ce", "Ce", "Ce", "Ce", "Ce", "Ce", "Ce"], "positions_angstrom": [[-6.254, -4.595, 5.521], [-3.127, -4.595, 5.521], [-7.818, -10.256, 5.521], [-9.381, -4.595, 5.521], [-4.691, -10.256, 5.521], [-10.945, -10.256, 5.521], [-7.818, -3.123, 5.5], [-4.691, -3.123, 5.5], [-9.381, -8.785, 5.5], [-1.564, -3.123, 5.5], [-6.254, -8.785, 5.5], [-3.127, -8.785, 5.5], [-6.254, -1.643, 5.826], [-3.127, -1.643, 5.826], [-7.817, -7.304, 5.826], [-9.38, -1.643, 5.826], [-4.69, -7.304, 5.826], [-10.944, -7.304, 5.826], [-7.817, -3.311, 7.8], [-4.69, -3.311, 7.8], [-9.38, -8.972, 7.8], [-1.563, -3.311, 7.8], [-6.254, -8.972, 7.8], [-3.126, -8.972, 7.8], [-6.254, -1.775, 7.972], [-3.127, -1.775, 7.972], [-7.817, -7.437, 7.972], [-9.381, -1.775, 7.972], [-4.69, -7.437, 7.972], [-10.944, -7.437, 7.972], [-7.817, -0.248, 8.168], [-4.69, -0.248, 8.168], [-9.381, -5.909, 8.168], [-1.564, -0.248, 8.168], [-6.254, -5.909, 8.168], [-3.127, -5.909, 8.168], [-6.254, -2.016, 10.164], [-3.124, -2.005, 10.146], [-7.816, -7.676, 10.175], [-9.384, -2.017, 10.162], [-4.686, -7.66, 10.15], [-10.95, -7.671, 10.162], [-7.817, -0.49, 10.362], [-4.69, -0.481, 10.363], [-9.382, -6.151, 10.372], [-1.568, -0.485, 10.374], [-6.255, -6.14, 10.371], [-3.129, -6.142, 10.391], [-7.823, -4.633, 10.514], [-4.694, -4.623, 10.509], [-9.381, -10.291, 10.505], [-1.563, -4.632, 10.527], [-6.261, -10.283, 10.498], [-3.129, -10.298, 10.502], [-7.823, -0.665, 12.513], [-4.669, -0.645, 12.506], [-9.391, -6.318, 12.529], [-1.571, -0.654, 12.536], [-6.237, -6.297, 12.521], [-3.131, -6.302, 12.567], [-7.815, -4.795, 12.749], [-4.703, -4.773, 12.735], [-9.374, -10.47, 12.72], [-1.568, -4.806, 12.774], [-6.27, -10.434, 12.713], [-3.138, -10.477, 12.734], [-6.274, -3.278, 12.86], [-3.126, -3.309, 12.786], [-7.84, -8.943, 12.893], [-9.39, -3.322, 12.866], [-4.695, -8.972, 12.764], [-10.964, -8.996, 12.819], [-17.711, -2.257, 15.432], [-12.293, -1.907, 15.302], [-10.927, -4.928, 15.341], [-14.334, -4.583, 15.297], [-13.828, -7.488, 15.358], [-10.292, -8.172, 15.418], [-17.207, -5.795, 15.229], [-15.694, -10.364, 15.26], [-9.449, 0.575, 15.259], [-15.518, 0.192, 15.199], [-7.772, 0.272, 17.53], [-12.481, 0.294, 17.888], [-10.383, -1.948, 17.445], [-14.912, -1.99, 17.938], [-12.77, -4.221, 17.577], [-10.412, -6.43, 17.696], [-17.323, -4.177, 17.537], [-15.248, -6.619, 17.665], [-13.053, -8.749, 17.813], [-17.678, -8.748, 17.475], [-17.279, -2.002, 20.171], [-12.588, -2.002, 20.171], [-10.4, -4.266, 20.171], [-15.09, -4.266, 20.171], [-12.901, -6.531, 20.171], [-10.712, -8.795, 20.171], [-17.592, -6.531, 20.171], [-15.403, -8.795, 20.171], [-10.087, 0.263, 20.171], [-14.777, 0.263, 20.171], [-7.742, 0.263, 22.481], [-12.432, 0.263, 22.481], [-10.243, -2.002, 22.481], [-14.934, -2.002, 22.481], [-12.745, -4.266, 22.481], [-10.556, -6.531, 22.481], [-17.435, -4.266, 22.481], [-15.246, -6.531, 22.481], [-13.058, -8.796, 22.481], [-17.748, -8.796, 22.481]]}, "structure_relaxed_by_DFT": {"cell_angstrom": [[-9.381, 0.0, 0.0], [-3.127, -11.323, 0.0], [0.0, 0.0, 27.981]], "elements": ["Nb", "Nb", "Nb", "Nb", "Nb", "Nb", "C", "C", "C", "C", "C", "C", "Nb", "Nb", "Nb", "Nb", "Nb", "Nb", "Nb", "Nb", "Nb", "Nb", "Nb", "Nb", "C", "C", "C", "C", "C", "C", "Nb", "Nb", "Nb", "Nb", "Nb", "Nb", "Nb", "Nb", "Nb", "Nb", "Nb", "Nb", "C", "C", "C", "C", "C", "C", "Nb", "Nb", "Nb", "Nb", "Nb", "Nb", "Nb", "Nb", "Nb", "Nb", "Nb", "Nb", "C", "C", "C", "C", "C", "C", "Nb", "Nb", "Nb", "Nb", "Nb", "Nb", "Ce", "Ce", "Ce", "Ce", "Ce", "Ce", "Ce", "Ce", "Ce", "Ce", "Ce", "Ce", "Ce", "Ce", "Ce", "Ce", "Ce", "Ce", "Ce", "Ce", "Ce", "Ce", "Ce", "Ce", "Ce", "Ce", "Ce", "Ce", "Ce", "Ce", "Ce", "Ce", "Ce", "Ce", "Ce", "Ce", "Ce", "Ce", "Ce", "Ce"], "positions_angstrom": [[-6.254, -4.595, 5.521], [-3.127, -4.595, 5.521], [-7.818, -10.256, 5.521], [-9.381, -4.595, 5.521], [-4.691, -10.256, 5.521], [-10.945, -10.256, 5.521], [-7.818, -3.123, 5.5], [-4.691, -3.123, 5.5], [-9.381, -8.785, 5.5], [-1.564, -3.123, 5.5], [-6.254, -8.785, 5.5], [-3.127, -8.785, 5.5], [-6.254, -1.643, 5.826], [-3.127, -1.643, 5.826], [-7.817, -7.304, 5.826], [-9.38, -1.643, 5.826], [-4.69, -7.304, 5.826], [-10.944, -7.304, 5.826], [-7.817, -3.311, 7.8], [-4.69, -3.311, 7.8], [-9.38, -8.972, 7.8], [-1.563, -3.311, 7.8], [-6.254, -8.972, 7.8], [-3.126, -8.972, 7.8], [-6.254, -1.775, 7.972], [-3.127, -1.775, 7.972], [-7.817, -7.437, 7.972], [-9.381, -1.775, 7.972], [-4.69, -7.437, 7.972], [-10.944, -7.437, 7.972], [-7.817, -0.248, 8.168], [-4.69, -0.248, 8.168], [-9.381, -5.909, 8.168], [-1.564, -0.248, 8.168], [-6.254, -5.909, 8.168], [-3.127, -5.909, 8.168], [-6.255, -1.99, 10.161], [-3.127, -1.987, 10.155], [-7.815, -7.647, 10.167], [-9.38, -1.995, 10.161], [-4.687, -7.641, 10.156], [-10.944, -7.65, 10.168], [-7.818, -0.457, 10.341], [-4.694, -0.446, 10.345], [-9.38, -6.116, 10.354], [-1.568, -0.452, 10.348], [-6.254, -6.106, 10.349], [-3.129, -6.111, 10.362], [-7.82, -4.588, 10.518], [-4.692, -4.582, 10.521], [-9.38, -10.246, 10.503], [-1.562, -4.592, 10.526], [-6.262, -10.242, 10.5], [-3.129, -10.257, 10.516], [-7.817, -0.601, 12.505], [-4.686, -0.583, 12.502], [-9.381, -6.254, 12.525], [-1.579, -0.591, 12.509], [-6.245, -6.237, 12.517], [-3.124, -6.247, 12.539], [-7.819, -4.723, 12.755], [-4.7, -4.735, 12.724], [-9.388, -10.4, 12.697], [-1.56, -4.757, 12.742], [-6.272, -10.387, 12.692], [-3.138, -10.439, 12.732], [-6.268, -3.22, 12.852], [-3.12, -3.244, 12.785], [-7.837, -8.875, 12.842], [-9.394, -3.234, 12.846], [-4.691, -8.908, 12.772], [-10.976, -8.927, 12.827], [-17.455, -2.216, 15.419], [-12.315, -1.9, 15.273], [-10.869, -4.914, 15.283], [-14.294, -4.675, 15.295], [-13.941, -7.47, 15.24], [-10.177, -8.219, 15.453], [-17.212, -5.754, 15.245], [-15.835, -10.344, 15.227], [-9.455, 0.464, 15.255], [-15.457, 0.313, 15.213], [-7.961, 0.22, 17.734], [-12.376, 0.549, 17.871], [-10.446, -2.108, 17.704], [-14.84, -1.797, 17.751], [-12.912, -4.431, 17.69], [-10.497, -6.306, 17.69], [-17.407, -4.012, 17.577], [-15.379, -6.646, 17.848], [-13.007, -8.556, 17.735], [-17.917, -8.835, 17.792], [-17.262, -1.897, 20.068], [-12.572, -1.897, 20.068], [-10.383, -4.162, 20.068], [-15.073, -4.162, 20.068], [-12.884, -6.426, 20.068], [-10.695, -8.691, 20.068], [-17.575, -6.426, 20.068], [-15.386, -8.691, 20.068], [-10.07, 0.367, 20.068], [-14.76, 0.367, 20.068], [-7.725, 0.367, 22.378], [-12.415, 0.367, 22.378], [-10.226, -1.897, 22.378], [-14.917, -1.897, 22.378], [-12.728, -4.162, 22.378], [-10.539, -6.426, 22.378], [-17.418, -4.162, 22.378], [-15.229, -6.426, 22.378], [-13.04, -8.691, 22.378], [-17.731, -8.691, 22.378]]}, "work_of_adhesion_is_capped": "The calculated work to part is larger than the metal's own work of cohesion, so the work of adhesion is the latter. The work to part is the interface's, and a margin of under about 0.1 J/m² doesn't settle which would break first.", "notes_on_the_results": {"warnings": ["The first layer's atoms have moved sideways against one another by 0.9 Å in rms, so that layer has turned or rearranged under the rest of the film, and the results are for that structure. In PET-MAD this placing takes 2.61 J/m² to part, against a median of 2.60 for all 16."]}, "run_times": ["search of a film's placings with PET-MAD (112 atoms): 72 s on 16 vCPUs (AMD EPYC).", "r²SCAN+rVV10 relaxation of a slab, 7 runs (40 to 112 atoms): 564 to 5,780 s each on 16 vCPUs (AMD EPYC, Intel Xeon).", "r²SCAN+rVV10 relaxation of a slab, 2 runs (72 atoms): 44 to 80 s each on 16 vCPUs (AMD EPYC, Intel Xeon)."]}